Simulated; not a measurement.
{"formula": "NaSr2BiO", "space_group": "P4/mmm", "property": "orbital make-up of the electronic states", "method": {"name": "r²SCAN+rVV10, with Löwdin's projections of the states", "program": "our DFT code", "known_error": "In our tests on 61 crystals, our DFT code and VASP agreed within 0.05 eV on a centre and 1 point on a share nine times in ten, but another choice of orbitals often changes a share by 10 to 60% of itself, and typically moves a centre by 0.1 eV, or by 0.3 for an early metal's d and 0.7 for a metal's p."}, "notes": ["Our DFT code projects the states on free atoms' orbitals, made orthogonal by Löwdin's method, and our own script averages over energy, so counts and shares are approximate.", "A shell's centre is the mean energy of the middle 80% of its filled states, over all its element's atoms, and its marks are the means around their 10% and 90% points. Its count includes its share of the bonds, so a formally empty shell has one too.", "What a shell has below the lowest energy that is counted, as in the 2s bands of N, O and F, is left out, so its count can be short.", "Energies are from the valence-band top, and states are counted down to −12 eV, or −17 for Bi 6s. A shell may have gaps between its marks, so its centre is a mean and needn't be a level. Weight in a distant band can pull a mark far out, and the centre too.", "The shares of the highest filled and the lowest empty state are means over any states that are degenerate with them. Those within 0.3 eV can differ, since a flatter band nearby can outweigh that state.", "The rest of the states lies in shells that aren't named, such as most elements' outer s, or in no orbital, as between the atoms. Most metals' empty p shells aren't projected on, so their neighbours' counts and shares take in part of that weight.", "The empty d shell of Sr is projected on for the shares, and not for the counts.", "The d shell of Sr is wide enough to take in part of the neighbours' states, so its weight in the filled states can be too high.", "These states are calculated without spin–orbit coupling, which would split Bi 6p, and could mix or swap the make-up of the band edges.", "The remaining notes are on the crystal's structure and ground state.", "The ground state's two gaps alone don't show whether spin–orbit coupling has inverted the bands.", "Without spin–orbit coupling, the gap in r²SCAN+rVV10 of a compound of Pb, Bi or Po can be far wider than the real one, as it is in PbTe and Bi₂Te₃.", "With spin–orbit coupling a gap in r²SCAN+rVV10 is usually too narrow, unless the bands are inverted, so it needn't be nearer the real one than the gap without."], "values": {"filled_shells": {"Bi 6s": {"electrons_per_atom": 1.8, "centre_eV": -9.94, "lower_mark_eV": -10.1, "upper_mark_eV": -9.9}, "Bi 6p": {"electrons_per_atom": 4.9, "centre_eV": -1.38, "lower_mark_eV": -2.4, "upper_mark_eV": -0.7}, "O 2p": {"electrons_per_atom": 5.4, "centre_eV": -2.98, "lower_mark_eV": -3.5, "upper_mark_eV": -2.2}}, "shares_within_0.3_eV_of_the_valence_band_top_percent": {"Bi 6p": 86, "Sr 4d": 8, "O 2p": 3, "the rest": 2}, "shares_within_0.3_eV_of_the_conduction_band_bottom_percent": {"Sr 4d": 82, "Bi 6p": 6, "Bi 6s": 1, "the rest": 10}, "shares_of_the_highest_filled_state_percent": {"Bi 6p": 95, "O 2p": 3, "the rest": 2}, "shares_of_the_lowest_empty_state_percent": {"Sr 4d": 89, "the rest": 11}}, "structure": {"cell": {"a": 5.087, "c": 4.819}, "sites": [["Na", "1a", 0, 0, 0], ["Sr", "2e", 0, 0.5, 0.5], ["Bi", "1c", 0.5, 0.5, 0], ["O", "1b", 0, 0, 0.5]], "relaxed_in": "r²SCAN+rVV10", "starting_structure": "a calculated one from the Alexandria database"}, "ground_state": {"method": "r²SCAN+rVV10", "program": "our DFT code", "energy_above_hull_meV_per_atom": 21, "magnetic_order": "none"}, "run_times": {"this_property": ["Our DFT code, r²SCAN+rVV10 single point with density of states, 2 runs (5 atoms, 6×6×6 k-mesh, 1,452-point k-mesh for the density of states): 32 s each on 4 vCPUs (Intel Xeon).", "Of these, the runs added for the analysis of the shells (methods run: r²SCAN+rVV10) used 2.1 vCPU-minutes.", "Of these, the runs added for the analysis of the band edges (methods run: r²SCAN+rVV10) used 2.1 vCPU-minutes.", "A calculation may also rest on runs that weren't added for it."]}}